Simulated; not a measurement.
{"formula": "SiC", "space_group": "F-43m", "property": "point defect", "of": {"defect": "interstitial Ag"}, "method": {"name": "HSE06 supercell at one k-point, with the atoms relaxed from where r²SCAN left them after a search in PBEsol, and corrected for its size, with r²SCAN's changes of energy in a larger supercell of 144 atoms", "program": "VASP 6.6.1, with our DFT code for the band gap and the permittivities, and pydefect 0.10.1 for the correction", "known_error": "Twelve levels of V to Ni in five semiconductors, none an oxide or halide, lay 0.2 eV too near the valence band on average and up to 0.75; those tests had no larger supercell, no relaxation in the hybrid and no 4d or 5d guest. This method failed a later check on impurities of many sorts, though it would have passed without the cases in Ge. It missed 11 of 52 measured levels, and we allowed at most a fifth. With each missed one put at a band edge, it was off by 17% of the gap on average, and a guess of mid-gap by 24%. That leaves out 54 more, which it hadn't settled or hadn't been run for. Of the 33 in hosts other than Ge it missed 2, and was off by 9%, against that guess's 24%."}, "notes": ["Each charge's spin was chosen at a k-point that splits degenerate levels, and in PBEsol unless another came close there, so a higher one may be the true one. Only its likeliest places were calculated, so a lower one may have been missed. Only the nearest neighbours are listed, so longer bonds may be left out.", "A shallow level's depth isn't the hybrid's own, since the model takes its mass and permittivity from the study in r²SCAN.", "The remaining notes are on the crystal's structure and ground state.", "The gap in r²SCAN is typically 20 to 30% too narrow, by our tests."], "caution": "Some of these results are doubtful; see the notes after them.", "values": {"host_band_gap_eV": 2.23, "stable_charges": [1, 0], "further_charges_may_be_stable": true, "transition_levels": [{"charges": "+1/0", "above_valence_band_eV": 2.19, "below_conduction_band_eV": 0.04, "kind": "shallow donor"}]}, "structure": {"cell": {"a": 4.356}, "sites": [["Si", "4a", 0, 0, 0], ["C", "4c", 0.25, 0.25, 0.25]], "relaxed_in": "r²SCAN", "starting_structure": "a measured one from the Crystallography Open Database"}, "ground_state": {"method": "r²SCAN", "program": "our DFT code", "energy_above_hull_meV_per_atom": 0, "magnetic_order": "none"}, "notes_on_the_results": {"notes": ["Charges from +3 to −1 were calculated, in a supercell of 72 atoms whose images lie 9.7 Å apart. There, at one mean-value k-point, away from Γ, VASP relaxed 16 defect structures with PBEsol, and then, with r²SCAN, the best at each charge that the defect held. A relaxation stops, often at its first step in the second functional, once it is predicted to gain under 4 meV more in the first or 8 meV in the second, and that gain is counted. One that runs out of steps may have up to 50 meV left. The size correction (after Kumagai and Oba) uses a static permittivity of 9.8.", "VASP then relaxed the perfect cell and four of the defect's structures in HSE06, on the same lattice. The perfect cell's atoms hardly moved. The valence-band top is the perfect cell's highest level, moved by r²SCAN's step from its k-point to the true top, and the gap of 2.2 eV is HSE06's by our DFT code.", "A charge of +2 isn't counted, since in r²SCAN the last carrier at +2 lies on the host, and is repelled by the defect.", "With r²SCAN, VASP also relaxed the states that are stable or nearly so in a larger supercell, of 144 atoms whose images lie 12.7 Å apart, and corrected them likewise. That changed their energies by −0.10 eV at +2 and −0.07 eV at +1. HSE06 wasn't run in that cell, and its energies at those charges are given the same changes.", "As the Fermi level rises through the gap, the defect's charge seems to go from +2 to +1, then 0. (+2/+1) isn't settled, and came out 0.19 eV above the valence-band top and 2.04 eV below the conduction-band bottom. (+1/0) is shallow: no deeper state of its electron was found, and a hydrogen-like model with a calculated band mass of 0.29 free-electron masses binds it by roughly 0.042 eV. No negative state was found to be stable in the gap.", "Counting from the valence-band top, the study from r²SCAN's energies, in the same gap, has (+2/+1) at 0.43 eV; (+1/0) shallow, about 0.042 eV from the conduction-band bottom by a hydrogen-like model. Not all of that study's levels are settled.", "At a charge of +1, it has 4 C at 2.06 Å and 6 Si at 2.35 to 2.37 Å. At a charge of +2, with one unpaired electron and 44% of the atoms' spin on one C, it has 4 C at 1.98 to 2.24 Å and 3 Si at 2.21 to 2.37 Å.", "In HSE06 some of the charge is in a band at a charge of 0, so that state is left out.", "The defect's own relaxation in HSE06 gained 0.02 eV at +3, 0.01 eV at +2 and 0.00 eV at +1.", "The following capture's numbers are only for information, and aren't settled, since one of its two states isn't counted as stable. At a charge of +2 the defect can capture an electron from the conduction-band bottom, which frees 2.04 eV. The atoms then move, by 5.9 amu^½ Å in mass-weighted distance, and give 0.48 eV to phonons, so the emission peaks at 1.56 eV. Of that relaxation, 0.10 eV is the correction for the cell's size, mostly for the ions' polarisation beyond it. The motion and its forces are only those within the cell. By the forces that set off that motion, the phonons' mean energy is 64 meV, and so the Huang–Rhys factor is 7.6. That makes the band 0.41 eV wide at half its height in the cold, and 0.45 eV at 300 K. The two states' parabolas cross 1.3 eV up, which is the classical barrier to capture without light. Any error in HSE06's gap passes into these energies.", "Where Ag has a partly filled d or f shell, its levels are less sure, since its starting structures and spins come from semilocal functionals, and a hybrid too can misplace such a shell. That near the valence-band top, and at so high a charge, (+2/+1) may not lie in the gap at all, given the error of the correction for the cell's size.", "These further numbers aren't settled. A state at a charge of 0 isn't counted, since some of the charge is in a band. If it is counted, then by HSE06's own states, at +3, +2, +1 and 0, (+1/0) lies 0.50 eV inside the conduction band. The energy of so spread an electron depends on the cell. At its one k-point, the perfect crystal's lowest empty level lies 0.76 eV above the conduction-band bottom, and the electron gains up to 0.18 eV by exchange with itself.", "The functionals r²SCAN, HSE06 and DD-RSH-CAM agree that this defect can turn positive (a donor level), and that it is stable at a charge of +1 and 0. A level counts here however deep it is, and needn't dope the crystal. Further charges may be stable in each. The one level that can be compared is (+1/0): r²SCAN, HSE06 and DD-RSH-CAM make it shallow by the same hydrogen-like model, and differ by under 1% of the gap. These results aren't independent: each hybrid starts from r²SCAN's structures and spins and tries no other charge, and r²SCAN takes HSE06's band edges.", "Across a series of dopants between the atoms in this crystal, r²SCAN, HSE06 and DD-RSH-CAM agree on the trend of the levels that all three give as values. Among 9 dopants, 35 pairs of those levels have the same charges and lie at least 5% of the gap apart in some functional, and all three put 35 of these pairs in the same order. That leaves out any level that one of them doesn't settle, on which they may agree less. On whether a dopant can turn positive, negative, both or neither anywhere in the gap, they agree for 9 of the 9 whose stable charges all three give."]}, "run_times": {"this_property": ["Our DFT code, r²SCAN single point (2 atoms, 432 k-points): 3 s on 4 vCPUs (AMD EPYC).", "Our DFT code, HSE06 single point with band energies (2 atoms, 432 k-points, bands at 1 k-point): 4 s on 16 vCPUs (AMD EPYC).", "Our DFT code, r²SCAN single point with band energies (2 atoms, 10×10×10 k-mesh, bands at 4 k-points): 3 s on 4 vCPUs (AMD EPYC).", "Our DFT code, r²SCAN DFPT Γ-point phonons, permittivity and Born charges with their ground state (2 atoms, 432 k-points, further k-points of its own for the field's response): 5 s on 4 vCPUs (AMD EPYC).", "pydefect, finite-size charge corrections, 25 runs: 2 to 3 s each on 4 vCPUs (AMD EPYC), summing to 57 s.", "Its runs, timed or not, include those on the perfect crystal, and the semilocal search for the defect's structures."]}}